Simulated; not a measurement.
{"material": "amorphous Be₀.₆Zr₀.₄O₁.₄ on GaN", "family": "amorphous insulators on GaN and silicon carbide", "design": {"channel": "GaN", "host": "Be", "guest": "Zr", "share": 0.4, "nitrogen": 0}, "what": "one periodic stack of amorphous Be₀.₆Zr₀.₄O₁.₄ and GaN(0001), with two interfaces", "formula": "Be32Ga120Zr21H18N120O83", "method": "Quenched from the melt with the learned potential PET-MAD, and partly relaxed in r²SCAN with the channel's inner planes held. The barriers use this stack's line-up, HSE06 edges for the channel, and dielectric-dependent PBE0 edges for the vibrating glass. The channel is two mirrored halves, whose backs are capped with hydrogen and face each other across a gap.", "check_against_measurements": {"summary": "Barriers for holes were compared with 18 photoemission values from three groups, mostly of simple oxides on GaN. A change of insulator within one group's values was 0.63 eV off, against 1.03 eV for predicting no change, but among the metal oxides alone it was hardly better than predicting no change. Barriers for electrons failed the same check (1.6 eV off, no better than no change), and oxynitrides, the interface's own dipole and the other properties are unchecked.", "properties": {"barrier for holes": {"bar": "missed, with an error in a change of 0.63 eV, where 0.5 was allowed and predicting no change gives 1.03", "least_change_taken_as_resolved": "0.65 eV"}}, "failed": {"barrier for electrons": "an error in a change of 1.63 eV, against a bar of 0.50 and 1.60 for predicting no change"}}, "known_limit": "Against 12 measured cases on GaN and SiC, ten of this method's conduction edges were within about 0.8 eV, as often high as low. MgO's was about 3 eV too low, and that of an oxide of Al and Ti 1.5 eV too high. So a change in the barrier for electrons between insulators was no better than predicting none.", "caveats": ["By our own rule, a cell is partly crystallised if its cations' strongest Bragg peak is over half a perfect crystal's. Glassy ones have 0.15 to 0.4 of it, and some lie between.", "The hybrid's gaps of these glasses can miss those of real films by about 2 eV either way. Silica's is 9.9 eV against a measured 8.9 (Afanas'ev and Stesmans, 2000), and MgO's barriers on GaN are 2.3 eV for holes and 0.1 for electrons, against a measured 1.2 and 2.8 (Supardan and colleagues, 2019)."], "quench_ps": 14.1, "partly_crystallised": false, "strongest_bragg_peak_of_the_cations": 0.157, "barriers_ev": {"electrons": 1.823, "holes": 1.471}, "r2scan_gap_at_one_k_point_ev": 2.353, "largest_force_left_ev_angstrom": 0.025, "structure_from_learned_potential": {"lattice_angstrom": [[9.567, 5.524, 0.0], [-9.567, 5.524, 0.0], [0.0, 0.0, 45.191]], "sites_fractional": [["Ga", 0.0049, 0.5026, 0.6223], ["Ga", 0.17, 0.8363, 0.6193], ["Ga", 0.9988, 0.9986, 0.6216], ["Ga", 0.168, 0.3319, 0.6204], ["Ga", 0.3392, 0.6732, 0.6209], ["Ga", 0.3358, 0.1705, 0.6189], ["Ga", 0.4991, 0.5024, 0.6208], ["Ga", 0.6702, 0.8355, 0.6224], ["Ga", 0.5049, 0.0046, 0.6197], ["Ga", 0.6725, 0.3357, 0.6205], ["Ga", 0.8412, 0.6662, 0.622], ["Ga", 0.8355, 0.1677, 0.6204], ["N", 0.1706, 0.6693, 0.6068], ["N", 0.3364, 0.003, 0.6062], ["N", 0.1649, 0.1634, 0.6061], ["N", 0.3323, 0.5024, 0.6065], ["N", 0.5078, 0.8392, 0.6063], ["N", 0.5048, 0.3371, 0.6067], ["N", 0.6715, 0.6675, 0.6086], ["N", 0.8349, 0.0001, 0.6069], ["N", 0.6701, 0.17, 0.6058], ["N", 0.839, 0.5013, 0.6064], ["N", 0.001, 0.8346, 0.6069], ["N", 0.0033, 0.3359, 0.6075], ["Ga", 0.1671, 0.6664, 0.5636], ["Ga", 0.3338, 0.0003, 0.563], ["Ga", 0.1657, 0.1658, 0.5632], ["Ga", 0.3329, 0.5004, 0.5635], ["Ga", 0.5014, 0.8341, 0.5634], ["Ga", 0.5012, 0.3342, 0.5634], ["Ga", 0.6676, 0.6669, 0.5643], ["Ga", 0.8333, 0.9997, 0.5637], ["Ga", 0.6672, 0.1673, 0.5631], ["Ga", 0.8344, 0.5003, 0.5636], ["Ga", 0.9996, 0.8335, 0.5636], ["Ga", 0.0005, 0.3342, 0.5639], ["N", 0.0, 0.5, 0.5492], ["N", 0.1667, 0.8333, 0.5492], ["N", 0.0, 0.0, 0.5492], ["N", 0.1667, 0.3333, 0.5492], ["N", 0.3333, 0.6667, 0.5492], ["N", 0.3333, 0.1667, 0.5492], ["N", 0.5, 0.5, 0.5492], ["N", 0.6667, 0.8333, 0.5492], ["N", 0.5, 0.0, 0.5492], ["N", 0.6667, 0.3333, 0.5492], ["N", 0.8333, 0.6667, 0.5492], ["N", 0.8333, 0.1667, 0.5492], ["Ga", 0.0, 0.5, 0.5059], ["Ga", 0.1667, 0.8333, 0.5059], ["Ga", 0.0, 0.0, 0.5059], ["Ga", 0.1667, 0.3333, 0.5059], ["Ga", 0.3333, 0.6667, 0.5059], ["Ga", 0.3333, 0.1667, 0.5059], ["Ga", 0.5, 0.5, 0.5059], ["Ga", 0.6667, 0.8333, 0.5059], ["Ga", 0.5, 0.0, 0.5059], ["Ga", 0.6667, 0.3333, 0.5059], ["Ga", 0.8333, 0.6667, 0.5059], ["Ga", 0.8333, 0.1667, 0.5059], ["N", 0.1667, 0.6667, 0.4918], ["N", 0.3333, 1.0, 0.4918], ["N", 0.1667, 0.1667, 0.4918], ["N", 0.3333, 0.5, 0.4918], ["N", 0.5, 0.8333, 0.4918], ["N", 0.5, 0.3333, 0.4918], ["N", 0.6667, 0.6667, 0.4918], ["N", 0.8333, 1.0, 0.4918], ["N", 0.6667, 0.1667, 0.4918], ["N", 0.8333, 0.5, 0.4918], ["N", 0.0, 0.8333, 0.4918], ["N", 1.0, 0.3333, 0.4918], ["Ga", 0.1667, 0.6667, 0.4485], ["Ga", 0.3333, 1.0, 0.4485], ["Ga", 0.1667, 0.1667, 0.4485], ["Ga", 0.3333, 0.5, 0.4485], ["Ga", 0.5, 0.8333, 0.4485], ["Ga", 0.5, 0.3333, 0.4485], ["Ga", 0.6667, 0.6667, 0.4485], ["Ga", 0.8333, 1.0, 0.4485], ["Ga", 0.6667, 0.1667, 0.4485], ["Ga", 0.8333, 0.5, 0.4485], ["Ga", 0.0, 0.8333, 0.4485], ["Ga", 1.0, 0.3333, 0.4485], ["N", 0.0, 0.5, 0.4343], ["N", 0.1667, 0.8333, 0.4343], ["N", 0.0, 0.0, 0.4343], ["N", 0.1667, 0.3333, 0.4343], ["N", 0.3333, 0.6667, 0.4343], ["N", 0.3333, 0.1667, 0.4343], ["N", 0.5, 0.5, 0.4343], ["N", 0.6667, 0.8333, 0.4343], ["N", 0.5, 0.0, 0.4343], ["N", 0.6667, 0.3333, 0.4343], ["N", 0.8333, 0.6667, 0.4343], ["N", 0.8333, 0.1667, 0.4343], ["Ga", 0.0, 0.5, 0.391], ["Ga", 0.1667, 0.8333, 0.391], ["Ga", 0.0, 0.0, 0.391], ["Ga", 0.1667, 0.3333, 0.391], ["Ga", 0.3333, 0.6667, 0.391], ["Ga", 0.3333, 0.1667, 0.391], ["Ga", 0.5, 0.5, 0.391], ["Ga", 0.6667, 0.8333, 0.391], ["Ga", 0.5, 0.0, 0.391], ["Ga", 0.6667, 0.3333, 0.391], ["Ga", 0.8333, 0.6667, 0.391], ["Ga", 0.8333, 0.1667, 0.391], ["N", 0.1667, 0.6667, 0.3768], ["N", 0.3333, 1.0, 0.3768], ["N", 0.1667, 0.1667, 0.3768], ["N", 0.3333, 0.5, 0.3768], ["N", 0.5, 0.8333, 0.3768], ["N", 0.5, 0.3333, 0.3768], ["N", 0.6667, 0.6667, 0.3768], ["N", 0.8333, 1.0, 0.3768], ["N", 0.6667, 0.1667, 0.3768], ["N", 0.8333, 0.5, 0.3768], ["N", 0.0, 0.8333, 0.3768], ["N", 1.0, 0.3333, 0.3768], ["H", 0.3333, 1.0, 0.3543], ["H", 0.1667, 0.1667, 0.3543], ["H", 0.3333, 0.5, 0.3543], ["H", 0.5, 0.8333, 0.3543], ["H", 0.6667, 0.6667, 0.3543], ["H", 0.6667, 0.1667, 0.3543], ["H", 0.8333, 0.5, 0.3543], ["H", 0.0, 0.8333, 0.3543], ["H", 1.0, 0.3333, 0.3543], ["Ga", 0.9934, 0.4942, 0.0014], ["Ga", 0.1688, 0.834, 0.9982], ["Ga", 0.0, 0.9984, 0.9986], ["Ga", 0.1644, 0.3305, 0.9997], ["Ga", 0.3296, 0.6642, 0.0021], ["Ga", 0.3349, 0.1656, 0.0016], ["Ga", 0.4985, 0.4987, 0.0003], ["Ga", 0.6543, 0.8299, 0.9989], ["Ga", 0.4978, 0.9975, 0.0009], ["Ga", 0.6682, 0.3326, 0.999], ["Ga", 0.8311, 0.6734, 0.9977], ["Ga", 0.8311, 0.1629, 0.9999], ["N", 0.1605, 0.6639, 0.014], ["N", 0.332, 0.9989, 0.0152], ["N", 0.1658, 0.1649, 0.0137], ["N", 0.332, 0.4972, 0.0144], ["N", 0.4947, 0.8312, 0.0158], ["N", 0.502, 0.3334, 0.0141], ["N", 0.6638, 0.668, 0.0137], ["N", 0.8289, 0.9939, 0.0123], ["N", 0.6656, 0.1656, 0.014], ["N", 0.83, 0.5044, 0.013], ["N", 0.0008, 0.8328, 0.013], ["N", 0.9969, 0.3281, 0.015], ["Ga", 0.1658, 0.667, 0.0573], ["Ga", 0.333, 0.9993, 0.0576], ["Ga", 0.1663, 0.1663, 0.0572], ["Ga", 0.3333, 0.4994, 0.0575], ["Ga", 0.5, 0.8334, 0.0581], ["Ga", 0.5008, 0.3335, 0.0574], ["Ga", 0.6668, 0.6673, 0.0569], ["Ga", 0.8327, 0.9989, 0.0565], ["Ga", 0.6666, 0.1667, 0.0572], ["Ga", 0.8326, 0.5012, 0.0568], ["Ga", 0.0004, 0.8331, 0.0565], ["Ga", 0.9998, 0.3324, 0.0577], ["N", 0.0, 0.5, 0.0716], ["N", 0.1667, 0.8333, 0.0716], ["N", 0.0, 0.0, 0.0716], ["N", 0.1667, 0.3333, 0.0716], ["N", 0.3333, 0.6667, 0.0716], ["N", 0.3333, 0.1667, 0.0716], ["N", 0.5, 0.5, 0.0716], ["N", 0.6667, 0.8333, 0.0716], ["N", 0.5, 0.0, 0.0716], ["N", 0.6667, 0.3333, 0.0716], ["N", 0.8333, 0.6667, 0.0716], ["N", 0.8333, 0.1667, 0.0716], ["Ga", 0.0, 0.5, 0.1149], ["Ga", 0.1667, 0.8333, 0.1149], ["Ga", 0.0, 0.0, 0.1149], ["Ga", 0.1667, 0.3333, 0.1149], ["Ga", 0.3333, 0.6667, 0.1149], ["Ga", 0.3333, 0.1667, 0.1149], ["Ga", 0.5, 0.5, 0.1149], ["Ga", 0.6667, 0.8333, 0.1149], ["Ga", 0.5, 0.0, 0.1149], ["Ga", 0.6667, 0.3333, 0.1149], ["Ga", 0.8333, 0.6667, 0.1149], ["Ga", 0.8333, 0.1667, 0.1149], ["N", 0.1667, 0.6667, 0.1291], ["N", 0.3333, 1.0, 0.1291], ["N", 0.1667, 0.1667, 0.1291], ["N", 0.3333, 0.5, 0.1291], ["N", 0.5, 0.8333, 0.1291], ["N", 0.5, 0.3333, 0.1291], ["N", 0.6667, 0.6667, 0.1291], ["N", 0.8333, 1.0, 0.1291], ["N", 0.6667, 0.1667, 0.1291], ["N", 0.8333, 0.5, 0.1291], ["N", 0.0, 0.8333, 0.1291], ["N", 1.0, 0.3333, 0.1291], ["Ga", 0.1667, 0.6667, 0.1724], ["Ga", 0.3333, 1.0, 0.1724], ["Ga", 0.1667, 0.1667, 0.1724], ["Ga", 0.3333, 0.5, 0.1724], ["Ga", 0.5, 0.8333, 0.1724], ["Ga", 0.5, 0.3333, 0.1724], ["Ga", 0.6667, 0.6667, 0.1724], ["Ga", 0.8333, 1.0, 0.1724], ["Ga", 0.6667, 0.1667, 0.1724], ["Ga", 0.8333, 0.5, 0.1724], ["Ga", 0.0, 0.8333, 0.1724], ["Ga", 1.0, 0.3333, 0.1724], ["N", 0.0, 0.5, 0.1866], ["N", 0.1667, 0.8333, 0.1866], ["N", 0.0, 0.0, 0.1866], ["N", 0.1667, 0.3333, 0.1866], ["N", 0.3333, 0.6667, 0.1866], ["N", 0.3333, 0.1667, 0.1866], ["N", 0.5, 0.5, 0.1866], ["N", 0.6667, 0.8333, 0.1866], ["N", 0.5, 0.0, 0.1866], ["N", 0.6667, 0.3333, 0.1866], ["N", 0.8333, 0.6667, 0.1866], ["N", 0.8333, 0.1667, 0.1866], ["Ga", 0.0, 0.5, 0.2299], ["Ga", 0.1667, 0.8333, 0.2299], ["Ga", 0.0, 0.0, 0.2299], ["Ga", 0.1667, 0.3333, 0.2299], ["Ga", 0.3333, 0.6667, 0.2299], ["Ga", 0.3333, 0.1667, 0.2299], ["Ga", 0.5, 0.5, 0.2299], ["Ga", 0.6667, 0.8333, 0.2299], ["Ga", 0.5, 0.0, 0.2299], ["Ga", 0.6667, 0.3333, 0.2299], ["Ga", 0.8333, 0.6667, 0.2299], ["Ga", 0.8333, 0.1667, 0.2299], ["N", 0.1667, 0.6667, 0.2441], ["N", 0.3333, 1.0, 0.2441], ["N", 0.1667, 0.1667, 0.2441], ["N", 0.3333, 0.5, 0.2441], ["N", 0.5, 0.8333, 0.2441], ["N", 0.5, 0.3333, 0.2441], ["N", 0.6667, 0.6667, 0.2441], ["N", 0.8333, 1.0, 0.2441], ["N", 0.6667, 0.1667, 0.2441], ["N", 0.8333, 0.5, 0.2441], ["N", 0.0, 0.8333, 0.2441], ["N", 1.0, 0.3333, 0.2441], ["H", 0.3333, 1.0, 0.2666], ["H", 0.1667, 0.1667, 0.2666], ["H", 0.3333, 0.5, 0.2666], ["H", 0.5, 0.8333, 0.2666], ["H", 0.6667, 0.6667, 0.2666], ["H", 0.6667, 0.1667, 0.2666], ["H", 0.8333, 0.5, 0.2666], ["H", 0.0, 0.8333, 0.2666], ["H", 1.0, 0.3333, 0.2666], ["O", 0.6457, 0.5262, 0.9092], ["O", 0.8572, 0.2913, 0.718], ["O", 0.013, 0.0048, 0.9575], ["O", 0.5908, 0.8068, 0.9587], ["Be", 0.4201, 0.4147, 0.7784], ["Be", 0.9288, 0.8596, 0.9374], ["Be", 0.7421, 0.8268, 0.8815], ["Be", 0.8249, 0.8663, 0.6796], ["O", 0.221, 0.2909, 0.8608], ["O", 0.0295, 0.5337, 0.6629], ["O", 0.7859, 0.0751, 0.8129], ["Be", 0.9985, 0.0301, 0.8736], ["Zr", 0.329, 0.0113, 0.6832], ["O", 0.9303, 0.0794, 0.7184], ["O", 0.0546, 0.4927, 0.7526], ["Zr", 0.5292, 0.3406, 0.9325], ["Be", 0.654, 0.0902, 0.8072], ["Be", 0.6463, 0.5134, 0.7863], ["O", 0.8677, 0.302, 0.9127], ["O", 0.4589, 0.7822, 0.7545], ["O", 0.1352, 0.4074, 0.8994], ["O", 0.6757, 0.1675, 0.7727], ["O", 0.446, 0.8002, 0.8542], ["O", 0.118, 0.2609, 0.8122], ["O", 0.9753, 0.4521, 0.9613], ["Zr", 0.3943, 0.2176, 0.7406], ["O", 0.5059, 0.0384, 0.6605], ["O", 0.8194, 0.1646, 0.9589], ["O", 0.5457, 0.4267, 0.7553], ["O", 0.2451, 0.9684, 0.8173], ["Be", 0.7457, 0.81, 0.7885], ["O", 0.9736, 0.4403, 0.8042], ["O", 0.282, 0.5206, 0.8243], ["O", 0.3119, 0.2465, 0.7798], ["O", 0.5768, 0.2567, 0.8997], ["O", 0.0862, 0.6881, 0.7069], ["Zr", 0.5096, 0.999, 0.7487], ["O", 0.3279, 0.1789, 0.6604], ["O", 0.4502, 0.4759, 0.6597], ["Zr", 0.6423, 0.6823, 0.934], ["O", 0.8691, 0.6473, 0.6629], ["O", 0.8525, 0.8765, 0.8152], ["Be", 0.8417, 0.083, 0.781], ["O", 0.3651, 0.8795, 0.7108], ["O", 0.517, 0.4759, 0.8084], ["O", 0.0919, 0.0025, 0.8528], ["O", 0.3721, 0.0491, 0.7603], ["Be", 0.8305, 0.3195, 0.9472], ["O", 0.5822, 0.7506, 0.8051], ["O", 0.8223, 0.7235, 0.9578], ["O", 0.8088, 0.874, 0.9169], ["O", 0.6865, 0.3314, 0.9575], ["O", 0.822, 0.1646, 0.6604], ["Zr", 0.6933, 0.1805, 0.6869], ["O", 0.4712, 0.967, 0.9609], ["Zr", 0.0967, 0.1419, 0.692], ["O", 0.3233, 0.0191, 0.9155], ["Be", 0.9982, 0.4338, 0.8929], ["O", 0.1672, 0.8443, 0.6607], ["O", 0.7539, 0.4582, 0.7941], ["O", 0.7831, 0.9386, 0.7648], ["O", 0.3474, 0.3519, 0.707], ["O", 0.9715, 0.7269, 0.836], ["Be", 0.3949, 0.6314, 0.7398], ["O", 0.8155, 0.8151, 0.7129], ["Zr", 0.7304, 0.6149, 0.7318], ["O", 0.8321, 0.5089, 0.734], ["Zr", 0.0461, 0.485, 0.7072], ["Be", 0.654, 0.5431, 0.8739], ["Be", 0.8327, 0.938, 0.7334], ["O", 0.9477, 0.2308, 0.7665], ["Be", 0.2381, 0.7355, 0.7143], ["O", 0.8426, 0.9785, 0.8659], ["O", 0.1741, 0.2949, 0.6605], ["O", 0.407, 0.2389, 0.8446], ["Be", 0.1991, 0.371, 0.8369], ["Zr", 0.4862, 0.6377, 0.8404], ["O", 0.6344, 0.9974, 0.7115], ["Zr", 0.4025, 0.9492, 0.837], ["Zr", 0.1873, 0.0809, 0.9283], ["O", 0.3161, 0.6648, 0.9612], ["O", 0.3193, 0.4784, 0.7584], ["O", 0.5965, 0.1235, 0.839], ["Zr", 0.125, 0.4112, 0.7851], ["O", 0.2228, 0.8456, 0.8645], ["O", 0.6372, 0.505, 0.6953], ["O", 0.3602, 0.1631, 0.9603], ["Be", 0.4978, 0.5072, 0.6933], ["Be", 0.0364, 0.6885, 0.6733], ["O", 0.3268, 0.2796, 0.9078], ["O", 0.7024, 0.3518, 0.6617], ["Be", 0.1205, 0.875, 0.8434], ["Be", 0.3686, 0.3186, 0.8728], ["Be", 0.4781, 0.8043, 0.8891], ["O", 0.3827, 0.8009, 0.9139], ["O", 0.5749, 0.74, 0.8922], ["Be", 0.4444, 0.8186, 0.9477], ["O", 0.2202, 0.0756, 0.7125], ["Be", 0.7398, 0.4995, 0.6737], ["Be", 0.5316, 0.3957, 0.8373], ["O", 0.0458, 0.1318, 0.9021], ["O", 0.5138, 0.1636, 0.713], ["Zr", 0.2304, 0.1483, 0.8221], ["O", 0.0475, 0.8775, 0.9134], ["Zr", 0.5105, 0.7973, 0.692], ["O", 0.5, 0.9387, 0.7979], ["O", 0.9711, 0.9797, 0.6639], ["Be", 0.8235, 0.9822, 0.8315], ["O", 0.7345, 0.7025, 0.8599], ["O", 0.6794, 0.0531, 0.8964], ["O", 0.0732, 0.5903, 0.9086], ["Be", 0.5129, 0.812, 0.7865], ["Be", 0.1686, 0.2891, 0.8936], ["Zr", 0.8392, 0.0846, 0.9199], ["O", 0.5122, 0.6352, 0.7147], ["Be", 0.8579, 0.7747, 0.8371], ["Be", 0.3572, 0.999, 0.9494], ["O", 0.3827, 0.722, 0.6596], ["Be", 0.3337, 0.3293, 0.6696], ["O", 0.1076, 0.3262, 0.7169], ["O", 0.6869, 0.4404, 0.8516], ["Zr", 0.1884, 0.8024, 0.9083], ["Zr", 0.8385, 0.3761, 0.7647], ["Zr", 0.1571, 0.4984, 0.9398], ["O", 0.731, 0.6713, 0.774], ["Zr", 0.8772, 0.5175, 0.8315], ["Be", 0.9524, 0.2215, 0.7313], ["O", 0.488, 0.4763, 0.8639], ["O", 0.2699, 0.6117, 0.7158], ["O", 0.9076, 0.4044, 0.8631], ["O", 0.6817, 0.8317, 0.6643], ["O", 0.5217, 0.4997, 0.9593], ["O", 0.1683, 0.3428, 0.9592], ["Be", 0.2644, 0.4076, 0.7257], ["O", 0.2006, 0.8701, 0.9583], ["Zr", 0.7093, 0.2349, 0.8772]]}, "structure_after_r2scan": {"lattice_angstrom": [[9.567, 5.524, 0.0], [-9.567, 5.524, 0.0], [0.0, 0.0, 45.191]], "sites_fractional": [["Ga", 0.0049, 0.501, 0.622], ["Ga", 0.1694, 0.8348, 0.6197], ["Ga", 0.998, 0.9974, 0.6218], ["Ga", 0.1676, 0.3309, 0.6208], ["Ga", 0.3388, 0.6721, 0.6211], ["Ga", 0.335, 0.169, 0.6193], ["Ga", 0.4986, 0.5008, 0.621], ["Ga", 0.6694, 0.834, 0.6227], ["Ga", 0.5044, 0.0038, 0.6199], ["Ga", 0.6728, 0.3346, 0.6207], ["Ga", 0.8414, 0.6648, 0.6223], ["Ga", 0.8347, 0.166, 0.6203], ["N", 0.1705, 0.6686, 0.6067], ["N", 0.3358, 0.0019, 0.6064], ["N", 0.1645, 0.1625, 0.6063], ["N", 0.332, 0.5013, 0.6066], ["N", 0.5076, 0.8384, 0.6065], ["N", 0.5045, 0.3356, 0.607], ["N", 0.6713, 0.6663, 0.6089], ["N", 0.8343, 0.9985, 0.607], ["N", 0.6696, 0.1689, 0.6059], ["N", 0.839, 0.5003, 0.6064], ["N", 0.0009, 0.8337, 0.6071], ["N", 0.0029, 0.3341, 0.6075], ["Ga", 0.1672, 0.6665, 0.5636], ["Ga", 0.3337, 0.0002, 0.5632], ["Ga", 0.1656, 0.1657, 0.5633], ["Ga", 0.3328, 0.5003, 0.5636], ["Ga", 0.5015, 0.8342, 0.5635], ["Ga", 0.5012, 0.334, 0.5636], ["Ga", 0.6677, 0.6668, 0.5645], ["Ga", 0.8332, 0.9995, 0.5638], ["Ga", 0.6671, 0.1672, 0.5632], ["Ga", 0.8343, 0.5002, 0.5636], ["Ga", 0.9996, 0.8334, 0.5637], ["Ga", 0.0005, 0.3339, 0.5639], ["N", 0.0, 0.5, 0.5492], ["N", 0.1667, 0.8333, 0.5492], ["N", 0.0, 0.0, 0.5492], ["N", 0.1667, 0.3333, 0.5492], ["N", 0.3333, 0.6667, 0.5492], ["N", 0.3333, 0.1667, 0.5492], ["N", 0.5, 0.5, 0.5492], ["N", 0.6667, 0.8333, 0.5492], ["N", 0.5, 0.0, 0.5492], ["N", 0.6667, 0.3333, 0.5492], ["N", 0.8333, 0.6667, 0.5492], ["N", 0.8333, 0.1667, 0.5492], ["Ga", 0.0, 0.5, 0.5059], ["Ga", 0.1667, 0.8333, 0.5059], ["Ga", 0.0, 0.0, 0.5059], ["Ga", 0.1667, 0.3333, 0.5059], ["Ga", 0.3333, 0.6667, 0.5059], ["Ga", 0.3333, 0.1667, 0.5059], ["Ga", 0.5, 0.5, 0.5059], ["Ga", 0.6667, 0.8333, 0.5059], ["Ga", 0.5, 0.0, 0.5059], ["Ga", 0.6667, 0.3333, 0.5059], ["Ga", 0.8333, 0.6667, 0.5059], ["Ga", 0.8333, 0.1667, 0.5059], ["N", 0.1667, 0.6667, 0.4918], ["N", 0.3333, 1.0, 0.4918], ["N", 0.1667, 0.1667, 0.4918], ["N", 0.3333, 0.5, 0.4918], ["N", 0.5, 0.8333, 0.4918], ["N", 0.5, 0.3333, 0.4918], ["N", 0.6667, 0.6667, 0.4918], ["N", 0.8333, 1.0, 0.4918], ["N", 0.6667, 0.1667, 0.4918], ["N", 0.8333, 0.5, 0.4918], ["N", 0.0, 0.8333, 0.4918], ["N", 1.0, 0.3333, 0.4918], ["Ga", 0.1667, 0.6667, 0.4485], ["Ga", 0.3333, 1.0, 0.4485], ["Ga", 0.1667, 0.1667, 0.4485], ["Ga", 0.3333, 0.5, 0.4485], ["Ga", 0.5, 0.8333, 0.4485], ["Ga", 0.5, 0.3333, 0.4485], ["Ga", 0.6667, 0.6667, 0.4485], ["Ga", 0.8333, 1.0, 0.4485], ["Ga", 0.6667, 0.1667, 0.4485], ["Ga", 0.8333, 0.5, 0.4485], ["Ga", 0.0, 0.8333, 0.4485], ["Ga", 1.0, 0.3333, 0.4485], ["N", 0.0, 0.5, 0.4343], ["N", 0.1667, 0.8333, 0.4343], ["N", 0.0, 0.0, 0.4343], ["N", 0.1667, 0.3333, 0.4343], ["N", 0.3333, 0.6667, 0.4343], ["N", 0.3333, 0.1667, 0.4343], ["N", 0.5, 0.5, 0.4343], ["N", 0.6667, 0.8333, 0.4343], ["N", 0.5, 0.0, 0.4343], ["N", 0.6667, 0.3333, 0.4343], ["N", 0.8333, 0.6667, 0.4343], ["N", 0.8333, 0.1667, 0.4343], ["Ga", 0.0, 0.5, 0.391], ["Ga", 0.1667, 0.8333, 0.391], ["Ga", 0.0, 0.0, 0.391], ["Ga", 0.1667, 0.3333, 0.391], ["Ga", 0.3333, 0.6667, 0.391], ["Ga", 0.3333, 0.1667, 0.391], ["Ga", 0.5, 0.5, 0.391], ["Ga", 0.6667, 0.8333, 0.391], ["Ga", 0.5, 0.0, 0.391], ["Ga", 0.6667, 0.3333, 0.391], ["Ga", 0.8333, 0.6667, 0.391], ["Ga", 0.8333, 0.1667, 0.391], ["N", 0.1667, 0.6667, 0.3768], ["N", 0.3333, 1.0, 0.3768], ["N", 0.1667, 0.1667, 0.3768], ["N", 0.3333, 0.5, 0.3768], ["N", 0.5, 0.8333, 0.3768], ["N", 0.5, 0.3333, 0.3768], ["N", 0.6667, 0.6667, 0.3768], ["N", 0.8333, 1.0, 0.3768], ["N", 0.6667, 0.1667, 0.3768], ["N", 0.8333, 0.5, 0.3768], ["N", 0.0, 0.8333, 0.3768], ["N", 1.0, 0.3333, 0.3768], ["H", 0.3333, 1.0, 0.3543], ["H", 0.1667, 0.1667, 0.3543], ["H", 0.3333, 0.5, 0.3543], ["H", 0.5, 0.8333, 0.3543], ["H", 0.6667, 0.6667, 0.3543], ["H", 0.6667, 0.1667, 0.3543], ["H", 0.8333, 0.5, 0.3543], ["H", 0.0, 0.8333, 0.3543], ["H", 1.0, 0.3333, 0.3543], ["Ga", 0.9932, 0.4953, 0.0016], ["Ga", 0.1682, 0.8347, 0.9984], ["Ga", 0.9996, 0.9998, 0.9986], ["Ga", 0.164, 0.332, 0.9995], ["Ga", 0.329, 0.6647, 0.0021], ["Ga", 0.3344, 0.1666, 0.0016], ["Ga", 0.4987, 0.4995, 0.0002], ["Ga", 0.6533, 0.8301, 0.9989], ["Ga", 0.4971, 0.998, 0.0008], ["Ga", 0.6681, 0.3334, 0.999], ["Ga", 0.8314, 0.6752, 0.9977], ["Ga", 0.8309, 0.1641, 0.0001], ["N", 0.1604, 0.6647, 0.0141], ["N", 0.3317, 0.9998, 0.0152], ["N", 0.1656, 0.1662, 0.0136], ["N", 0.3321, 0.498, 0.0143], ["N", 0.4941, 0.8318, 0.0158], ["N", 0.502, 0.3342, 0.014], ["N", 0.6638, 0.6689, 0.0136], ["N", 0.8284, 0.9947, 0.0123], ["N", 0.6652, 0.1663, 0.014], ["N", 0.8298, 0.5055, 0.013], ["N", 0.0007, 0.8344, 0.0131], ["N", 0.9969, 0.3291, 0.0151], ["Ga", 0.1657, 0.6671, 0.0574], ["Ga", 0.333, 0.9995, 0.0576], ["Ga", 0.1663, 0.1666, 0.0571], ["Ga", 0.3333, 0.4994, 0.0574], ["Ga", 0.4998, 0.8335, 0.0581], ["Ga", 0.5008, 0.3336, 0.0573], ["Ga", 0.6667, 0.6674, 0.0569], ["Ga", 0.8326, 0.9989, 0.0566], ["Ga", 0.6664, 0.1667, 0.0572], ["Ga", 0.8325, 0.5014, 0.0568], ["Ga", 0.0003, 0.8333, 0.0565], ["Ga", 0.9999, 0.3325, 0.0577], ["N", 0.0, 0.5, 0.0716], ["N", 0.1667, 0.8333, 0.0716], ["N", 0.0, 0.0, 0.0716], ["N", 0.1667, 0.3333, 0.0716], ["N", 0.3333, 0.6667, 0.0716], ["N", 0.3333, 0.1667, 0.0716], ["N", 0.5, 0.5, 0.0716], ["N", 0.6667, 0.8333, 0.0716], ["N", 0.5, 0.0, 0.0716], ["N", 0.6667, 0.3333, 0.0716], ["N", 0.8333, 0.6667, 0.0716], ["N", 0.8333, 0.1667, 0.0716], ["Ga", 0.0, 0.5, 0.1149], ["Ga", 0.1667, 0.8333, 0.1149], ["Ga", 0.0, 0.0, 0.1149], ["Ga", 0.1667, 0.3333, 0.1149], ["Ga", 0.3333, 0.6667, 0.1149], ["Ga", 0.3333, 0.1667, 0.1149], ["Ga", 0.5, 0.5, 0.1149], ["Ga", 0.6667, 0.8333, 0.1149], ["Ga", 0.5, 0.0, 0.1149], ["Ga", 0.6667, 0.3333, 0.1149], ["Ga", 0.8333, 0.6667, 0.1149], ["Ga", 0.8333, 0.1667, 0.1149], ["N", 0.1667, 0.6667, 0.1291], ["N", 0.3333, 1.0, 0.1291], ["N", 0.1667, 0.1667, 0.1291], ["N", 0.3333, 0.5, 0.1291], ["N", 0.5, 0.8333, 0.1291], ["N", 0.5, 0.3333, 0.1291], ["N", 0.6667, 0.6667, 0.1291], ["N", 0.8333, 1.0, 0.1291], ["N", 0.6667, 0.1667, 0.1291], ["N", 0.8333, 0.5, 0.1291], ["N", 0.0, 0.8333, 0.1291], ["N", 1.0, 0.3333, 0.1291], ["Ga", 0.1667, 0.6667, 0.1724], ["Ga", 0.3333, 1.0, 0.1724], ["Ga", 0.1667, 0.1667, 0.1724], ["Ga", 0.3333, 0.5, 0.1724], ["Ga", 0.5, 0.8333, 0.1724], ["Ga", 0.5, 0.3333, 0.1724], ["Ga", 0.6667, 0.6667, 0.1724], ["Ga", 0.8333, 1.0, 0.1724], ["Ga", 0.6667, 0.1667, 0.1724], ["Ga", 0.8333, 0.5, 0.1724], ["Ga", 0.0, 0.8333, 0.1724], ["Ga", 1.0, 0.3333, 0.1724], ["N", 0.0, 0.5, 0.1866], ["N", 0.1667, 0.8333, 0.1866], ["N", 0.0, 0.0, 0.1866], ["N", 0.1667, 0.3333, 0.1866], ["N", 0.3333, 0.6667, 0.1866], ["N", 0.3333, 0.1667, 0.1866], ["N", 0.5, 0.5, 0.1866], ["N", 0.6667, 0.8333, 0.1866], ["N", 0.5, 0.0, 0.1866], ["N", 0.6667, 0.3333, 0.1866], ["N", 0.8333, 0.6667, 0.1866], ["N", 0.8333, 0.1667, 0.1866], ["Ga", 0.0, 0.5, 0.2299], ["Ga", 0.1667, 0.8333, 0.2299], ["Ga", 0.0, 0.0, 0.2299], ["Ga", 0.1667, 0.3333, 0.2299], ["Ga", 0.3333, 0.6667, 0.2299], ["Ga", 0.3333, 0.1667, 0.2299], ["Ga", 0.5, 0.5, 0.2299], ["Ga", 0.6667, 0.8333, 0.2299], ["Ga", 0.5, 0.0, 0.2299], ["Ga", 0.6667, 0.3333, 0.2299], ["Ga", 0.8333, 0.6667, 0.2299], ["Ga", 0.8333, 0.1667, 0.2299], ["N", 0.1667, 0.6667, 0.2441], ["N", 0.3333, 1.0, 0.2441], ["N", 0.1667, 0.1667, 0.2441], ["N", 0.3333, 0.5, 0.2441], ["N", 0.5, 0.8333, 0.2441], ["N", 0.5, 0.3333, 0.2441], ["N", 0.6667, 0.6667, 0.2441], ["N", 0.8333, 1.0, 0.2441], ["N", 0.6667, 0.1667, 0.2441], ["N", 0.8333, 0.5, 0.2441], ["N", 0.0, 0.8333, 0.2441], ["N", 1.0, 0.3333, 0.2441], ["H", 0.3333, 1.0, 0.2666], ["H", 0.1667, 0.1667, 0.2666], ["H", 0.3333, 0.5, 0.2666], ["H", 0.5, 0.8333, 0.2666], ["H", 0.6667, 0.6667, 0.2666], ["H", 0.6667, 0.1667, 0.2666], ["H", 0.8333, 0.5, 0.2666], ["H", 0.0, 0.8333, 0.2666], ["H", 1.0, 0.3333, 0.2666], ["O", 0.6459, 0.5277, 0.9092], ["O", 0.861, 0.2922, 0.7173], ["O", 0.0127, 0.0093, 0.9574], ["O", 0.5875, 0.8043, 0.9589], ["Be", 0.4202, 0.4118, 0.7785], ["Be", 0.9282, 0.8637, 0.9374], ["Be", 0.7402, 0.8291, 0.8815], ["Be", 0.8222, 0.8674, 0.6799], ["O", 0.2215, 0.2927, 0.8605], ["O", 0.0326, 0.53, 0.6625], ["O", 0.7847, 0.0763, 0.8128], ["Be", 0.9963, 0.0311, 0.8735], ["Zr", 0.3283, 0.0082, 0.6836], ["O", 0.9299, 0.0783, 0.7184], ["O", 0.0546, 0.4907, 0.7517], ["Zr", 0.5298, 0.3411, 0.9324], ["Be", 0.6526, 0.091, 0.8074], ["Be", 0.6459, 0.5121, 0.7864], ["O", 0.8715, 0.3059, 0.9128], ["O", 0.4607, 0.781, 0.7546], ["O", 0.1381, 0.4134, 0.8986], ["O", 0.6745, 0.1692, 0.7726], ["O", 0.4408, 0.7968, 0.8543], ["O", 0.1153, 0.2594, 0.8121], ["O", 0.9747, 0.4535, 0.9615], ["Zr", 0.3934, 0.2146, 0.7411], ["O", 0.5041, 0.0383, 0.6606], ["O", 0.8191, 0.1665, 0.9591], ["O", 0.5437, 0.4236, 0.7555], ["O", 0.2456, 0.9705, 0.8175], ["Be", 0.7452, 0.8099, 0.7885], ["O", 0.976, 0.445, 0.8038], ["O", 0.2786, 0.5191, 0.8238], ["O", 0.3112, 0.2446, 0.7798], ["O", 0.5784, 0.257, 0.8999], ["O", 0.0867, 0.6808, 0.707], ["Zr", 0.51, 0.9991, 0.749], ["O", 0.3239, 0.1754, 0.6607], ["O", 0.448, 0.4726, 0.6599], ["Zr", 0.6427, 0.6835, 0.9339], ["O", 0.8723, 0.6438, 0.6629], ["O", 0.8519, 0.8773, 0.815], ["Be", 0.8397, 0.0834, 0.7809], ["O", 0.3621, 0.8773, 0.7113], ["O", 0.5161, 0.4743, 0.8084], ["O", 0.0904, 0.0039, 0.853], ["O", 0.3702, 0.0457, 0.7606], ["Be", 0.831, 0.3212, 0.9472], ["O", 0.5816, 0.7513, 0.8056], ["O", 0.8231, 0.7275, 0.9579], ["O", 0.8084, 0.8772, 0.917], ["O", 0.6863, 0.3319, 0.9575], ["O", 0.8189, 0.1599, 0.6603], ["Zr", 0.6935, 0.178, 0.6872], ["O", 0.4676, 0.966, 0.9609], ["Zr", 0.0967, 0.1389, 0.6923], ["O", 0.3211, 0.0201, 0.9159], ["Be", 0.9993, 0.4373, 0.8926], ["O", 0.1678, 0.8411, 0.6611], ["O", 0.7536, 0.4582, 0.7945], ["O", 0.7798, 0.9384, 0.7648], ["O", 0.3486, 0.3489, 0.7071], ["O", 0.9723, 0.7303, 0.8362], ["Be", 0.3972, 0.6289, 0.7405], ["O", 0.8121, 0.8152, 0.713], ["Zr", 0.7243, 0.6145, 0.7318], ["O", 0.8256, 0.5088, 0.7351], ["Zr", 0.0527, 0.4805, 0.7062], ["Be", 0.6558, 0.5469, 0.874], ["Be", 0.8294, 0.9377, 0.7334], ["O", 0.9459, 0.2298, 0.7664], ["Be", 0.2381, 0.732, 0.7152], ["O", 0.8411, 0.979, 0.8655], ["O", 0.1722, 0.2932, 0.661], ["O", 0.4078, 0.2408, 0.8449], ["Be", 0.1954, 0.37, 0.8365], ["Zr", 0.4817, 0.6363, 0.8402], ["O", 0.6322, 0.9931, 0.7113], ["Zr", 0.4015, 0.95, 0.837], ["Zr", 0.1869, 0.0845, 0.928], ["O", 0.3128, 0.6638, 0.9613], ["O", 0.3202, 0.4768, 0.7587], ["O", 0.5949, 0.1233, 0.8392], ["Zr", 0.1236, 0.4104, 0.785], ["O", 0.223, 0.849, 0.8648], ["O", 0.6386, 0.5031, 0.6947], ["O", 0.3581, 0.1633, 0.9604], ["Be", 0.4986, 0.5027, 0.6932], ["Be", 0.038, 0.6843, 0.6736], ["O", 0.3292, 0.2804, 0.9075], ["O", 0.7045, 0.3499, 0.6618], ["Be", 0.1209, 0.8777, 0.8435], ["Be", 0.3693, 0.3205, 0.8726], ["Be", 0.4711, 0.7982, 0.8891], ["O", 0.3782, 0.7988, 0.9139], ["O", 0.573, 0.7406, 0.8926], ["Be", 0.4407, 0.8177, 0.9477], ["O", 0.2194, 0.0721, 0.7129], ["Be", 0.7436, 0.4977, 0.674], ["Be", 0.5329, 0.3973, 0.8375], ["O", 0.0449, 0.1358, 0.9016], ["O", 0.514, 0.1607, 0.7135], ["Zr", 0.2307, 0.1497, 0.8225], ["O", 0.046, 0.8818, 0.9133], ["Zr", 0.5061, 0.7913, 0.6927], ["O", 0.4999, 0.9391, 0.7978], ["O", 0.9693, 0.9777, 0.6641], ["Be", 0.8228, 0.9831, 0.8312], ["O", 0.7363, 0.7061, 0.8605], ["O", 0.6824, 0.0577, 0.8965], ["O", 0.07, 0.592, 0.9086], ["Be", 0.5151, 0.8136, 0.7865], ["Be", 0.1653, 0.2919, 0.8927], ["Zr", 0.8395, 0.0874, 0.9204], ["O", 0.5141, 0.6304, 0.7152], ["Be", 0.8589, 0.7786, 0.8375], ["Be", 0.3529, 0.9986, 0.9497], ["O", 0.3821, 0.7198, 0.6598], ["Be", 0.3316, 0.3265, 0.6698], ["O", 0.111, 0.3234, 0.7176], ["O", 0.688, 0.4438, 0.8518], ["Zr", 0.1849, 0.8039, 0.9084], ["Zr", 0.8391, 0.3788, 0.7645], ["Zr", 0.1545, 0.4993, 0.9395], ["O", 0.728, 0.6702, 0.7741], ["Zr", 0.8789, 0.5207, 0.8315], ["Be", 0.9529, 0.2206, 0.7314], ["O", 0.4886, 0.4785, 0.8639], ["O", 0.2761, 0.6126, 0.7159], ["O", 0.9084, 0.4056, 0.8628], ["O", 0.679, 0.8293, 0.6645], ["O", 0.5223, 0.5006, 0.9593], ["O", 0.1657, 0.3441, 0.959], ["Be", 0.2675, 0.404, 0.7263], ["O", 0.1977, 0.8691, 0.9584], ["Zr", 0.7112, 0.2372, 0.8771]]}, "definitions": "The barrier for holes is the channel's valence edge less the insulator's, and that for electrons is the insulator's conduction edge less the channel's. By our own rule, the glass's valence edge passes over one filled level for every 20 anions, which in oxides usually puts it 0.2 to 0.7 eV under the highest, and with nitrogen can put it further. Its conduction edge passes over up to as many empty levels that are spread over fewer than ten atoms.", "run_times": ["r²SCAN and HSE06 on the channel's crystal (4 atoms): 11 s on 16 vCPUs (Intel Xeon).", "melt, quench and vibrations of the glass with PET-MAD, 6 runs (120 atoms): 2,564 to 3,360 s each on 4 vCPUs (AMD EPYC).", "r²SCAN relaxation of the glass in the DFT code, 6 runs (120 atoms): 174 to 343 s each on 16 vCPUs (AMD EPYC, Intel Xeon).", "levels of the glass in the DFT code, once with HSE06 and twice with dielectric-dependent PBE0, 6 runs (120 atoms): 174 to 747 s each on 16 vCPUs (AMD EPYC, Intel Xeon).", "melt and quench of the insulator on the channel with PET-MAD, 10 runs (304 atoms): 1,406 to 2,972 s each on 16 vCPUs (AMD EPYC).", "r²SCAN relaxation of the stack in the DFT code, 10 runs (394 atoms): 328 to 767 s each on 16 vCPUs (AMD EPYC, Intel Xeon)."]}